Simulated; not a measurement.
{"film": "amorphous HfAl₂O₅", "guest": "Sr", "method": "Plane-wave PAW DFT in our DFT code, at Γ, in fixed periodic cells with one added atom of the guest. Many starts were proposed by a learned potential, and r²SCAN found every structure here, with a cutoff of 330 eV, coarse grids and a held total spin. Energies are single points at those structures, with a free spin and the program's search for lower electronic states, in r²SCAN, r²SCAN+rVV10 and PBEsol at 570 eV, and in HSE06 and DD-PBE0 at 510 eV. (The cutoffs are smooth, and the program's warnings quote their upper ends, 10% higher.) Another method may prefer another site, spin or path than r²SCAN's. DD-PBE0 is PBE0 with 1/ε∞ of exact exchange, here 0.3. A full shell with a wide gap was tested for a magnetic state only in r²SCAN. There is no spin–orbit coupling, and no thermal or zero-point term. A cell's highest filled and lowest empty Kohn–Sham levels are given where they lie at the guest, shifted for its images, which can put them outside the gap.", "cells": "The film is modelled by 6 periodic cells, with no surface, which were chosen from 8 for a low energy and a wide gap. First the learned potential PET-MAD-S 1.6 quenched them from the melt at a median rate of about 70 K/ps, with springs to keep hot anions from pairing. r²SCAN, in an earlier build of our DFT code, then aged each by keeping whichever of over 100 local disturbances lowered it, and r²SCAN+rVV10 relaxed it to zero stress. This record uses 2 of them.", "check_against_measurements": "We found no measured energy of solution or charge level to check these against. Ten ions' bonds in silica, two silicate glasses and As₂Se₃ were a mean of 3.7% from those in X-ray absorption, and mostly too long, which missed our mark of 3%. The measured ions have compensating charges nearby, which these lack, and six are in a glass of another composition.", "known_errors": "Cells scatter by a median 0.14 eV, and in 10 trials another seed's first search moved the stablest energy by a mean of 0.15 eV (each about 6% of a typical one), and at worst by 0.65 eV. In cells four times as large, 9 energies at charge +1 moved by a mean of 0.02 eV (about 1%), 16 at +2 by 0.10 eV (2%), and 10 at higher charges by 0.25 eV (5%), and at worst by 0.53 eV. About a tenth of charged sites have a potential that is centred away from the guest, and can be further off. VASP's r²SCAN, at the same structures, differed from 21 energies of solution by a mean of 0.04 eV (1.5%). A search twice as hard found a site over 0.1 eV lower for 16 of 81 charges, and ended that much higher for 3. Real films have rarer and deeper sites, and other defects, than a few small cells do, and their density may differ.", "film_alone": {"atoms_in_a_cell": {"Al": 28, "Hf": 14, "O": 70}, "density_g_per_cm3": 5.83, "r²SCAN_permittivity_at_Γ_as_a_median_of_three_cells": {"static": 13.56, "optical": 3.38}, "gap_at_Γ_eV": {"r²SCAN": 4.77, "r²SCAN+rVV10": 4.72, "PBEsol": 4.12, "HSE06": 5.89, "DD-PBE0": 7.15}}, "definitions": "An energy of solution is that of moving one atom from its own crystal (fcc Sr, relaxed in each semilocal method on a dense mesh), or from the vacuum, to the lowest site found in a cell. Any electrons go to or from the middle of that method's gap. A real contact sets another Fermi level, and each eV higher adds the charge × 1 eV, so a negative energy needn't mean that the metal dissolves. A charge is the whole cell's, and needn't be the guest's oxidation state. Its images are corrected by Kumagai and Oba's scheme. Charges from 0 to +2 were tried. A learned potential relaxed over 100 starts in a cell, in its voids and its bonds, and at each charge r²SCAN relaxed the lowest few and some others. In cell 1 r²SCAN also started from low sites found there for Sn, Au and Ni. In cell 2 r²SCAN also started from low sites found there for Ta, Sn and Au. The guest replaces no atom, so a slow reaction with the film could end lower. A charge has values only if r²SCAN leaves no loose electron, hole or spin in the film in at least half of the cells, though the film's own bonds may take up or give a pair of electrons. A level under 0 or over the gap lies in a band. Two of the film's atoms count as bonded up to 0.33 Å over their covalent radii's sum, unless both are Si, Ge, B or P and they share two or more N, O or C neighbours. A bond is listed as broken or made only if their distance also changes by over 0.5 Å, and a metal's contacts with metals, Si or Ge aren't listed.", "stablest_charge_at_mid-gap": {"r²SCAN": "+2", "r²SCAN+rVV10": "+2", "PBEsol": "+2", "HSE06": "+2", "DD-PBE0": "+2"}, "its_mean_energy_of_solution_eV": {"from_its_crystal": {"r²SCAN": -3.83, "r²SCAN+rVV10": -4.14, "PBEsol": -3.7}, "from_the_free_atom": {"r²SCAN": -5.66, "r²SCAN+rVV10": -6.12, "PBEsol": -5.51, "HSE06": -5.6, "DD-PBE0": -5.88}}, "methods_agree_on": {"the_sign_from_its_crystal": true, "the_sign_from_the_free_atom": true}, "by_charge": {"+2": {"mean_from_its_crystal_eV": {"r²SCAN": -3.83, "r²SCAN+rVV10": -4.14, "PBEsol": -3.7}, "mean_from_the_free_atom_eV": {"r²SCAN": -5.66, "r²SCAN+rVV10": -6.12, "PBEsol": -5.51, "HSE06": -5.6, "DD-PBE0": -5.88}, "r²SCAN_lowest_sites": {"cell 1": {"from_its_crystal_eV": -3.97, "charge_correction_in_that_eV": 0.59, "film's_bonds_changed": {"broken": {"Al–O": 8, "Hf–O": 4}, "made": {"Al–O": 5, "Hf–O": 3}}, "neighbours_Å": "O 2.39, O 2.45, O 2.48, O 2.51, O 2.57, O 2.65, O 2.82, O 2.95, O 3.08", "guest's_Bader_charge_e": 1.61, "cell's_moment_μB": 0, "atoms_within_3.6_Å_of_the_guest_xyz": "O 2.23 -0.81 0.34; O -1.80 0.39 1.62; O 1.27 0.73 -2.01; O 0.27 -1.37 2.09; O -2.33 -0.63 -0.88; O -1.76 1.98 -0.16; O 2.12 1.85 -0.12; Al 2.77 0.32 -0.95; O -0.07 -2.90 -0.53; Al -1.84 -2.34 -0.74; O 0.29 2.49 1.79; Al -1.48 2.23 1.63; Al -3.07 0.57 0.34; Al -1.67 -1.05 2.58; Al 1.27 2.59 -1.57; O -1.89 -2.46 1.29; Al -0.18 -3.10 1.70; Hf 2.39 -1.61 2.07"}, "cell 2": {"from_its_crystal_eV": -3.69, "charge_correction_in_that_eV": 0.61, "film's_bonds_changed": {"broken": {"Al–O": 11, "Hf–O": 8}, "made": {"Al–O": 9, "Hf–O": 7}}, "neighbours_Å": "O 2.29, O 2.48, O 2.53, O 2.54, O 2.58, O 2.60, O 3.12", "guest's_Bader_charge_e": 1.63, "cell's_moment_μB": 0, "atoms_within_3.6_Å_of_the_guest_xyz": "O 1.00 -1.87 0.86; O -1.58 -0.42 -1.86; O 1.37 -1.13 -1.80; O -2.37 0.76 0.50; O 0.41 2.48 -0.54; O -0.34 1.73 1.90; O 1.79 0.15 2.55; Al -2.95 0.29 -1.10; Hf -1.51 2.77 0.60; O -1.97 -1.63 2.12; Al -2.73 -0.07 2.01; Hf 2.69 -2.15 -0.31; Al 0.47 -2.61 -2.40"}}}}, "charges_with_no_value": {"0": "In r²SCAN an electron lies in the film, away from the guest, in most or all of the cells.", "+1": "In r²SCAN an electron lies in the film, away from the guest, in most or all of the cells."}, "doubts": ["Some of these results are doubtful; see the notes after them."], "notes_on_the_results": {"doubts": ["At charge +2 in cell 1, a site that was lower only by the film's own settling was passed over.", "At charge +2 in cell 1, the film ends 0.12 eV lower in r²SCAN once the guest is taken out again, and that gain isn't counted."]}, "run_times": ["the guest's starting places, by geometry alone, 2 runs: 10 to 12 s each on 4 vCPUs (AMD EPYC 9755).", "relaxations with a learned potential, and not DFT, 12 runs (113 atoms): 6 to 23 s each on one shared H100.", "relaxations at each charge, in r²SCAN at the searches' cutoff, in our DFT code, 2 runs (113 atoms): 37 to 38 s each on one H100.", "relaxations at each charge, in r²SCAN at the searches' cutoff, in our DFT code, 5 runs (113 atoms): 1 to 636 s each on 4 vCPUs (AMD EPYC 9755).", "single points in r²SCAN, then r²SCAN+rVV10, then PBEsol, with the search for lower states, in our DFT code, 4 runs (112 to 113 atoms): 82 to 210 s each on 8 vCPUs (AMD EPYC, AMD EPYC 9755).", "single points in HSE06, then DD-PBE0, with the search for lower states, in our DFT code, 2 runs (112 atoms): 20 to 22 s each on one H200.", "relaxations of the film with the guest taken out, in r²SCAN at the searches' cutoff, in our DFT code, 4 runs (112 atoms): 73 to 336 s each on 4 vCPUs (AMD EPYC 9755).", "single points in r²SCAN, with the search for lower states, in our DFT code, 4 runs (112 atoms): 80 to 156 s each on 8 vCPUs (AMD EPYC 9755).", "single points in HSE06, then DD-PBE0, with the search for lower states, in our DFT code, 2 runs (113 atoms): 16 to 35 s each on one H100.", "the free atom in r²SCAN, in our DFT code (1 atoms): 42 s on 8 vCPUs (AMD EPYC).", "the free atom in r²SCAN+rVV10, in our DFT code (1 atoms): 44 s on 8 vCPUs (AMD EPYC).", "the free atom in PBEsol, in our DFT code (1 atoms): 8 s on 8 vCPUs (AMD EPYC).", "the free atom in HSE06, in our DFT code (1 atoms): 36 s on 8 vCPUs (AMD EPYC).", "the free atom in DD-PBE0, in our DFT code (1 atoms): 56 s on 8 vCPUs (AMD EPYC).", "the guest's own crystal, relaxed in r²SCAN, in our DFT code (1 atoms): 41 s on 8 vCPUs (AMD EPYC).", "the guest's own crystal, relaxed in r²SCAN+rVV10, in our DFT code (1 atoms): 44 s on 8 vCPUs (AMD EPYC).", "the guest's own crystal, relaxed in PBEsol, in our DFT code (1 atoms): 12 s on 8 vCPUs (AMD EPYC)."]}